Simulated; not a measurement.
{"formula": "Sc2Ir3Zn", "space_group": "P-3m1", "property": "optical response and colour of a metal", "method": {"name": "r²SCAN", "program": "dft", "known_error": "In our tests on 21 metals, its reflectance near 633 nm missed the measured one by 4 percentage points in the median, but by 19 to 28 in copper, TiN and AuAl₂, and in an earlier test by 38 in VN."}, "notes": ["The spectrum is that of independent particles, without local fields or spin–orbit coupling. The free electrons' damping isn't calculated, but taken as 0.1 eV. The transitions between bands are smeared by 0.1 eV, and their lifetimes, which would smooth peaks and dips, are left out.", "A reflectance is a flat surface's at normal incidence, and the colour is that of its mirror reflection in daylight. They and ε are means over polarisations. The film is free-standing and has that mean ε, and the sunlight is AM1.5G. The sphere is far smaller than the wavelength, and a value for a range is a mean over photon energy. The dip is the lowest clear local minimum from 390 to 750 nm, and its place is only rough.", "The lowest plasmon is taken as the first energy at which ε₁ rises through zero with an ε₂ under 2, or under 5 if that zero is sharp. The strongest peak of energy loss can lie far higher. Over 8 eV ε₁ often grazes zero, so the plasmon can be many eV wide, and another zero could have counted. Its energy hasn't been tested against measurement."], "structure": {"cell": {"a": 4.459, "c": 5.392}, "sites": [["Sc", "2d", "1/3", "2/3", 0.1796], ["Ir", "1a", 0, 0, 0], ["Ir", "2d", "1/3", "2/3", 0.67], ["Zn", "1b", 0, 0, 0.5]], "relaxed_in": "r²SCAN", "starting_structure": "a guess, made by putting other elements into another crystal's structure, and relaxing or resizing it with learned potentials"}, "values": {"unscreened_plasma_energy_of_free_electrons_eV": 5.95, "polarisation_of_plasmon_and_onset": "none, as they are those of the mean ε", "lowest_plasmon_eV": 13.26, "interband_onset_eV": null, "reflectance_percent": {"450 nm": 43, "550 nm": 52, "633 nm": 57, "650 nm": 59}, "permittivity_at_633_nm": {"ε1": -4.8, "ε2": 17}, "dip_in_reflectance": {"wavelength_nm": 390, "reflectance_percent": 36}, "interband_ε2": {"0.5 eV": 36, "0.75 eV": 20, "1 eV": 16, "1.25 eV": 26, "1.5 eV": 29, "2 eV": 16, "3 eV": 9.7, "5 eV": 15}, "plasmonic_quality_−ε1/ε2_at_633_nm": 0.28, "colour_CIELAB": {"L*": 77, "a*": 1, "b*": 9, "C*": 9}, "sunlight_absorbed_by_an_opaque_piece_percent": 41, "daylight_through_a_10_nm_film_percent": 29, "width_of_hyperbolic_range_eV": 0.0, "absorption_of_a_small_sphere_in_water_um2_per_um3": {"400 to 700 nm": 18, "700 to 1350 nm": 5.4}, "mean_interband_ε2_from_800_to_2500_nm": 24}, "ground_state": {"method": "r²SCAN", "program": "dft", "energy_above_hull_meV_per_atom": 13, "magnetic_order": "none"}, "notes_on_the_results": {"notes": ["The free electrons' plasma energy is 5.95 eV (5.9 across c and 6.0 along c). The mean ε₁ first rises through zero at 1.15 eV, but with an ε₂ of 23 that is too damped to count as a plasmon. The lowest zero that is sharp, or has little loss, is the plasmon at 13.26 eV.", "Up to 8 eV, the mean ε₂ of the transitions between bands has local peaks of 29 at 1.5 eV and 19 at 4.6 eV. It is already over 1 at 0.3 eV, the lowest energy that is looked at, so no onset is given. A clear window, in which it stays under 1 just above the plasmon, is looked for only where the plasmon lies under 5 eV.", "At 633 nm, depending on the polarisation, it reflects 57% across c and 59% along c, a contrast of 3 points by the unrounded values.", "Between 0.5 and 5 eV, a small sphere of it in water absorbs with its most prominent peak at 2.91 eV, where its cross-section for each volume is 24 μm² per μm³ and ε is 1.4 + 10i for the polarisation that absorbs most. By 5 eV that cross-section has risen further, to 36. The sphere's plasmon needs ε₁ near −3.5 and a small ε₂.", "From 1.35 eV to 1.50 eV, ε₁ is negative for one polarisation and positive for another, and that is the widest of several such stretches. But to count as hyperbolic it has to be larger in size than ε₂ in both, and no such range is 0.05 eV wide. Within that stretch it comes nearest at 1.43 eV, where ε is −2.2 + 30i across c and 2.1 + 31i along c."]}, "run_times": {"this_property": ["r²SCAN single point with independent-particle optics (6 atoms, 800 k-points, 97 bands, k·p interpolation between the k-points): 74 s on 4 vCPUs (AMD EPYC)."]}}